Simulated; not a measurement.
{"formula": "AgBiO3", "space_group": "Cmmm", "property": "orbital make-up of the electronic states", "method": {"name": "r²SCAN, with Löwdin's projections of the states", "program": "our DFT code", "known_error": "In our tests on 61 crystals, our DFT code and VASP agreed within 0.05 eV on a centre and 1 point on a share nine times in ten, but another choice of orbitals often changes a share by 10 to 60% of itself, and typically moves a centre by 0.1 eV, or by 0.3 for an early metal's d and 0.7 for a metal's p."}, "notes": ["Our DFT code projects the states on free atoms' orbitals, made orthogonal by Löwdin's method, and our own script averages over energy, so counts and shares are approximate.", "A shell's centre is the mean energy of the middle 80% of its filled states, over all its element's atoms, and its marks are the means around their 10% and 90% points. Its count includes its share of the bonds, so a formally empty shell has one too.", "What a shell has below the lowest energy that is counted, as in the 2s bands of N, O and F, is left out, so its count can be short.", "Energies are from the Fermi level, and states are counted down to −12 eV, or −17 for Bi 6s. A shell may have gaps between its marks, so its centre is a mean and needn't be a level. Weight in a distant band can pull a mark far out, and the centre too.", "Densities of states are of both spins, and are converged to about 5%, except beside narrow peaks and in dips. Those at the Fermi level are averaged over about 0.1 eV, so beside a steep edge they take in its tail.", "The rest of the states lies in shells that aren't named, such as most elements' outer s, or in no orbital, as between the atoms. Most metals' empty p shells aren't projected on, so their neighbours' counts and shares take in part of that weight.", "These states are calculated without spin–orbit coupling, which would split Bi 6p.", "The remaining notes are on the crystal's structure and ground state.", "Without a U, r²SCAN can turn an insulating oxide or halide with moments into a metal.", "r²SCAN can give a metal moments that are too large, or that the real one lacks, and can choose the wrong order."], "caution": "The crystal's structure or ground state is in some doubt; see the notes after the results.", "structure": {"cell": {"a": 7.936, "b": 10.78, "c": 3.48}, "sites": [["Ag", "2a", 0, 0, 0], ["Ag", "2b", 0.5, 0, 0], ["Bi", "4f", 0.25, 0.25, 0.5], ["O", "4j", 0, 0.1441, 0.5], ["O", "8p", 0.1784, 0.3664, 0]], "relaxed_in": "r²SCAN", "starting_structure": "a calculated one from the Materials Project"}, "values": {"filled_shells": {"Ag 4d": {"electrons_per_atom": 9.4, "centre_eV": -3.75, "lower_mark_eV": -6.2, "upper_mark_eV": -1.7}, "Bi 6s": {"electrons_per_atom": 1.5, "centre_eV": -9.29, "lower_mark_eV": -11.0, "upper_mark_eV": -1.5}, "Bi 6p": {"electrons_per_atom": 1.2, "centre_eV": -4.94, "lower_mark_eV": -6.6, "upper_mark_eV": -2.6}, "O 2p": {"electrons_per_atom": 4.9, "centre_eV": -3.62, "lower_mark_eV": -6.7, "upper_mark_eV": -1.4}}, "states_at_the_fermi_level_per_eV_per_atom": 0.22, "mean_states_per_eV_per_atom_in_ranges_from_the_fermi_level": {"−1.5 to 0 eV": 0.37, "−0.3 to 0 eV": 0.23, "0 to 0.3 eV": 0.35, "0 to 1.5 eV": 0.27}, "shares_at_the_fermi_level_percent": {"O 2p": 59, "Ag 4d": 20, "Bi 6s": 13, "Bi 6p": 2, "the rest": 6}, "states_at_the_fermi_level_per_eV_per_atom_of_its_element": {"Ag 4d": 0.21, "Bi 6s": 0.14, "Bi 6p": 0.024, "O 2p": 0.22}}, "ground_state": {"method": "r²SCAN", "program": "our DFT code", "energy_above_hull_meV_per_atom": 67, "magnetic_order": "antiferromagnetic", "kind_of_order_is_decided_in_this_method": false}, "notes_on_the_results": {"notes": ["Within 1.5 eV of the Fermi level the density of states, per eV and atom and averaged over about 0.1 eV, is highest (0.63) at +0.95 eV. It stays above half of that from +0.78 to +1.13 eV. Within 1.5 eV of the Fermi level it is lowest (0.000) at the upper end of that range.", "The remaining notes are on the crystal's structure and ground state.", "Started from a learned potential's guess instead, DFT relaxes the crystal into another form, with space group Cmmm and 14.73 Å³ per atom, which is 4 meV per atom lower.", "Another structure of this formula, a measured one (COD 1509237) in space group R-3, lies 6 meV per atom below the crystal.", "The magnetic order is undecided, since the lowest states are too close to rank with confidence."]}, "run_times": {"this_property": ["Our DFT code, r²SCAN single point with density of states (20 atoms, 200 k-points, 1,026-point k-mesh for the density of states, spin-polarised): 2.0 min on 16 vCPUs (Intel Xeon)."]}}